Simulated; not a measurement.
{"formula": "Hf", "space_group": "P6_3/mmc", "property": "the elastic constants, and the bulk, shear and Young's moduli", "method": {"name": "small strains, starting from the crystal as relaxed in r²SCAN", "program": "our DFT code", "run_in": "r²SCAN", "as_run": ["Our DFT code strained the relaxed crystal, in r²SCAN."], "in_general": "The cell is strained slightly along each independent direction, its atoms are relaxed, and the elastic constants are read from the stresses, in the ground state's own method and magnetic order. The moduli are Hill's means for a dense polycrystal at 0 K. They say how a perfect crystal gives at first, and nothing of when it yields or breaks. Our DFT code, VASP or ABINIT gives the forces and stresses, and our own scripts fit the constants to them. Outside our DFT code they also relax the atoms, and they correct VASP's stress for its cutoff."}, "notes": ["Our DFT code strained the relaxed crystal, in r²SCAN."], "structure": {"cell": {"a": 3.198, "c": 5.047}, "sites": [["Hf", "2c", "1/3", "2/3", 0.25]], "relaxed_in": "r²SCAN", "starting_structure": "a measured one from the Crystallography Open Database"}, "values": {"bulk_modulus_in_GPa": 111, "shear_modulus_in_GPa": 62, "Young's_modulus_in_GPa": 157}, "notes_on_the_results": {"notes": ["Elastic constants in GPa (atoms relaxed under strains of about 2%, x along a and y in the plane of a and b): C₁₁ = 192, C₁₂ = 72.5, C₁₃ = 65.5, C₃₃ = 204, C₄₄ = 61.0.", "A polycrystal, by Hill's mean: bulk modulus 111 GPa, shear modulus 62.0 GPa, Young's modulus 157 GPa, Poisson's ratio 0.26."]}, "run_times": {"this_calculation": ["Our DFT code, r²SCAN relaxation in a fixed cell for the elastic constants, 4 runs (2 atoms, 10,816 k-points): from 10 s (1 step) to 2.0 min (3 steps) on 16 vCPUs, summing to 4.5 min."]}}